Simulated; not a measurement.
{"formula": "AgMnV2O7", "space_group": "C2", "property": "magnetic ordering temperature, exchange couplings and magnons", "method": {"name": "r²SCAN+U (U = 1.7 eV on Mn and 1 eV on V) fit to collinear orders' energies, with a classical Monte Carlo", "program": "The DFT code and UppASD 6.0.2", "known_error": "On oxides and fluorides with a U it was mostly too low, and came within a quarter of the measured ordering temperature for 7 of 9 in our first test but only 1 of 11 in a second, where it gave 0.1 to 2 times the measured one, and it was far too high for a ferromagnetic iodide."}, "notes": ["The couplings are from the energies of collinear orders, with the relaxed crystal held. 10 runs were made, in cells of up to 22 atoms. The k-meshes have 60 to 72 points.", "They are fitted to E = −Σ J e·e over pairs of unit vectors, so a positive J favours parallel spins. There are 5 couplings, out to 7.6 Å, which take in those of longer bonds. They have as many terms as there are energies, so nothing tests the fit.", "The Curie–Weiss temperature is much rougher than an ordering temperature, and can have the wrong sign where couplings compete.", "A coupling's neighbours are the number of such pairs that an atom of its first site has, on average.", "With the same couplings, quantum spins S would have mean-field and Curie–Weiss temperatures (S + 1)/S times as large as these classical ones.", "With a U the couplings and magnons may still be too strong. Classical spins order too low, which can hide that in the temperature.", "The remaining notes are on the crystal's structure and ground state.", "In our tests on oxides, the gap in r²SCAN with a U missed measured ones by 0.5 eV on average, and was about as often too wide as too narrow.", "r²SCAN+U can choose the wrong magnetic order, or give one to a crystal that really has none."], "structure": {"cell": {"a": 7.399, "b": 8.299, "c": 4.862, "beta": 106.3}, "sites": [["Ag", "2a", 0, 0, 0], ["Mn", "2a", 0, 0.3985, 0], ["V", "4c", 0.2032, 0.7388, 0.4173], ["O", "2b", 0, 0.8189, 0.5], ["O", "4c", 0.1216, 0.2264, 0.2638], ["O", "4c", 0.1472, 0.5561, 0.257], ["O", "4c", 0.2299, 0.3659, 0.802]], "relaxed_in": "r²SCAN+U (U = 1.7 eV on Mn and 1 eV on V)", "starting_structure": "a calculated one from the Open Quantum Materials Database"}, "values": {"curie_temperature_K": 15, "mean_field_temperature_K": 23, "curie_weiss_temperature_K": 23, "model_keeps_the_order": true, "magnon_bandwidth_meV": 7.4, "spin_wave_stiffness_meV_Å2": 12, "exchange_stiffness_pJ_per_m": 0.13, "mean_spins_with_what_they_induce_μB": {"Mn": 4.0}, "chief_couplings": [{"pair": "Mn–Mn", "distance_Å": 4.86, "neighbours": 2, "J_meV": 1.33}, {"pair": "Mn–Mn", "distance_Å": 5.56, "neighbours": 4, "J_meV": -0.38}, {"pair": "Mn–Mn", "distance_Å": 6.67, "neighbours": 4, "J_meV": 1.04}, {"pair": "Mn–Mn", "distance_Å": 7.4, "neighbours": 2, "J_meV": 0.0}, {"pair": "Mn–Mn", "distance_Å": 7.63, "neighbours": 2, "J_meV": 0.28}]}, "ground_state": {"method": "r²SCAN+U", "program": "dft", "energy_above_hull_meV_per_atom": 10, "magnetic_order": "ferromagnetic"}, "notes_on_the_results": {"notes": ["All of one atom's couplings add up to: Mn +5.84 meV.", "In the model this order is stable against every small turn, so no spiral, canting or other order lies lower.", "The magnons are from linear spin-wave theory without anisotropy. Their stiffness is the geometric mean of three principal values that run from 3.3 to 43 meV Å²."]}, "run_times": {"this_property": ["r²SCAN+U single point, 10 runs (22 atoms, spin-polarised): from 14 s (60 k-points) to 32 s (72 k-points) on 16 vCPUs (AMD EPYC), summing to 3.8 min.", "UppASD, classical Heisenberg Monte Carlo temperature scan with the model's ground state and spin waves (1 spin and 7 couplings per cell, supercells of some thousands of spins): 25 s on 16 vCPUs (AMD EPYC).", "Together these used 67 vCPU-minutes."]}}